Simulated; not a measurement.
{"formula": "BaMg2AgGe", "space_group": "I4mm", "property": "orbital make-up of the electronic states", "method": {"name": "r²SCAN, with Löwdin's projections of the states", "program": "our DFT code", "known_error": "In our tests on 61 crystals, our DFT code and VASP agreed within 0.05 eV on a centre and 1 point on a share nine times in ten, but another choice of orbitals often changes a share by 10 to 60% of itself, and typically moves a centre by 0.1 eV, or by 0.3 for an early metal's d and 0.7 for a metal's p."}, "notes": ["Our DFT code projects the states on free atoms' orbitals, made orthogonal by Löwdin's method, and our own script averages over energy, so counts and shares are approximate.", "A shell's centre is the mean energy of the middle 80% of its filled states, over all its element's atoms, and its marks are the means around their 10% and 90% points. Its count includes its share of the bonds, so a formally empty shell has one too.", "Energies are from the Fermi level, and states are counted down to −12 eV, or −17 for Ba 5p, Ge 4s and Ge 4p. A shell may have gaps between its marks, so its centre is a mean and needn't be a level. Weight in a distant band can pull a mark far out, and the centre too.", "Densities of states are of both spins, and are converged to about 5%, except beside narrow peaks and in dips. Those at the Fermi level are averaged over about 0.1 eV, so beside a steep edge they take in its tail.", "The empty d shell of Ba is projected on for the shares, and not for the counts.", "The d shell of Ba is wide enough to take in part of the neighbours' states, so its weight at the Fermi level can be too high.", "These states are calculated without spin–orbit coupling, which would split Ba 5p."], "caution": "Some of these results are doubtful; see the notes after them.", "structure": {"cell": {"a": 4.583, "c": 12.184}, "sites": [["Ba", "2a", 0, 0, 0], ["Mg", "4b", 0, 0.5, 0.2387], ["Ag", "2a", 0, 0, 0.3831], ["Ge", "2a", 0, 0, 0.6097]], "relaxed_in": "r²SCAN", "starting_structure": "a calculated one from the Open Quantum Materials Database"}, "values": {"filled_shells": {"Ba 5p": {"electrons_per_atom": 6.0, "centre_eV": -13.72, "lower_mark_eV": -13.8, "upper_mark_eV": -13.5}, "Ag 4d": {"electrons_per_atom": 9.9, "centre_eV": -5.06, "lower_mark_eV": -5.2, "upper_mark_eV": -4.8}, "Ge 4s": {"electrons_per_atom": 1.8, "centre_eV": -8.07, "lower_mark_eV": -8.7, "upper_mark_eV": -4.1}, "Ge 4p": {"electrons_per_atom": 4.3, "centre_eV": -1.78, "lower_mark_eV": -4.0, "upper_mark_eV": -0.6}}, "states_at_the_fermi_level_per_eV_per_atom": 0.41, "mean_states_per_eV_per_atom_in_ranges_from_the_fermi_level": {"−1.5 to 0 eV": 0.5, "−0.3 to 0 eV": 0.47, "0 to 0.3 eV": 0.4, "0 to 1.5 eV": 0.37}, "shares_at_the_fermi_level_percent": {"Ba 5d": 32, "Ge 4p": 23, "Ag 4d": 1, "Ge 4s": 1, "the rest": 43}, "states_at_the_fermi_level_per_eV_per_atom_of_its_element": {"Ba 5d": 0.66, "Ag 4d": 0.03, "Ge 4s": 0.026, "Ge 4p": 0.47}}, "ground_state": {"method": "r²SCAN", "program": "our DFT code", "energy_above_hull_meV_per_atom": 62, "magnetic_order": "none"}, "notes_on_the_results": {"notes": ["Within 1.5 eV of the Fermi level the density of states, per eV and atom and averaged over about 0.1 eV, is highest (0.69) at −1.30 eV. It stays above half of that from −2.08 to −0.68 eV, which reaches beyond those 1.5 eV. Within 1.5 eV of the Fermi level it is lowest (0.17) at −0.60 eV.", "The rest of the states lies in shells that aren't named, such as most elements' outer s, or in no orbital, as between the atoms. At the Fermi level it is so large that the named shells are a poor description. Most metals' empty p shells aren't projected on, so their neighbours' counts and shares take in part of that weight."]}, "run_times": {"this_property": ["Our DFT code, r²SCAN single point with density of states, 2 runs (5 atoms, 8×8×8 k-mesh, 15×15×15 k-mesh for the density of states): 52 to 57 s each on 4 vCPUs (AMD EPYC).", "Of these, the runs added for the analysis of the shells (methods run: r²SCAN) used 3.5 vCPU-minutes.", "Of these, the runs added for the analysis of the Fermi level (methods run: r²SCAN) used 3.8 vCPU-minutes.", "A calculation may also rest on runs that weren't added for it."]}}